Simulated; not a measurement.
{"material": "amorphous Sb₁₀Ge₇Se₈₃", "nominal_atomic_percent": {"Ge": 7.0, "Sb": 10.0, "Se": 83.0}, "how_its_cells_were_made": "A learned potential (a NEP) cooled 6 melts of about 100 atoms (starting temperature 1200 K) at 0.7 K/ps, under 0.3 GPa, and another, PET-MAD, annealed them. VASP, in r²SCAN+rVV10 without spin, then relaxed each glass's atoms and volume at 0 K. The melts were cooled under a load, which was chosen to bring six trial glasses near their measured densities. So fast a quench leaves more disorder than a real glass has, and the composition may really crystallise or unmix.", "cell": "Number 5 of 6. One cell's values scatter about the glass's.", "atoms_in_the_cell": {"Ge": 7, "Sb": 10, "Se": 83}, "structure": {"method": "A learned potential's quench, last relaxed in r²SCAN+rVV10 by our DFT code.", "cubic_cell_side_angstrom": 14.463, "positions_angstrom": {"Ge": [[12.59, 11.7, 3.94], [7.67, 7.85, 5.76], [5.09, 8.23, 11.82], [7.12, 9.41, 9.19], [2.59, 5.38, 1.03], [7.52, 13.63, 12.9], [6.68, 1.5, 8.37]], "Sb": [[1.22, 11.94, 5.75], [4.84, 14.33, 1.11], [0.35, 12.27, 10.24], [5.67, 1.29, 4.84], [9.73, 11.49, 2.28], [13.64, 8.6, 10.74], [2.39, 2.12, 2.67], [13.84, 2.4, 13.77], [4.06, 11.33, 9.4], [5.38, 4.87, 2.95]], "Se": [[4.22, 11.35, 3.25], [7.03, 12.98, 0.69], [12.44, 11.08, 6.26], [6.7, 2.22, 2.7], [4.38, 3.9, 0.61], [5.44, 14.02, 11.79], [11.8, 5.47, 2.05], [6.31, 3.12, 6.69], [7.38, 9.92, 4.58], [13.9, 9.91, 14.08], [3.63, 3.6, 4.47], [1.44, 7.07, 8.45], [8.74, 1.27, 13.01], [7.38, 8.25, 11.24], [12.31, 6.13, 8.16], [1.49, 13.65, 13.59], [1.64, 10.52, 8.78], [11.97, 2.06, 8.12], [12.0, 3.11, 2.44], [9.8, 4.48, 14.1], [3.15, 0.48, 7.93], [1.89, 6.75, 13.67], [0.63, 1.34, 4.5], [11.37, 7.55, 9.81], [1.18, 10.15, 12.63], [1.69, 9.37, 5.46], [12.74, 6.25, 4.05], [12.43, 8.35, 13.1], [9.64, 6.78, 4.88], [4.8, 1.22, 13.35], [2.4, 0.05, 10.07], [0.55, 6.72, 3.45], [7.5, 11.78, 9.6], [10.55, 2.78, 9.83], [7.27, 4.67, 10.06], [7.87, 5.59, 0.26], [8.34, 13.27, 6.67], [4.97, 7.82, 14.17], [0.32, 12.3, 3.3], [9.8, 2.28, 2.17], [10.24, 0.81, 0.32], [0.23, 5.44, 12.61], [12.58, 10.84, 10.12], [8.84, 0.46, 8.29], [4.16, 10.43, 11.82], [11.88, 4.1, 11.32], [0.78, 3.99, 1.79], [8.27, 9.2, 0.12], [2.75, 5.85, 6.98], [5.48, 5.82, 9.1], [11.78, 13.84, 12.17], [5.35, 14.06, 7.81], [11.57, 3.02, 5.99], [2.95, 3.75, 8.02], [8.68, 11.88, 11.68], [9.17, 3.3, 6.31], [8.01, 14.46, 4.7], [8.82, 4.64, 4.41], [10.45, 5.74, 12.09], [3.51, 6.83, 2.62], [5.99, 9.82, 0.36], [10.46, 11.42, 14.15], [0.62, 9.06, 3.36], [13.56, 0.75, 11.66], [14.08, 13.89, 8.28], [4.0, 6.32, 10.86], [6.44, 2.5, 10.52], [0.67, 3.1, 7.87], [11.61, 9.79, 2.89], [8.53, 7.43, 1.64], [8.75, 8.39, 7.81], [12.05, 13.12, 7.36], [5.04, 9.46, 4.33], [11.14, 13.43, 3.29], [5.02, 9.28, 8.12], [5.75, 6.61, 5.66], [3.02, 12.46, 0.4], [0.17, 3.37, 5.61], [1.26, 3.34, 12.2], [0.3, 0.43, 0.8], [13.92, 7.51, 7.2], [3.62, 12.8, 5.02], [12.52, 12.51, 14.04]]}}, "density": {"method": "The volume that VASP's r²SCAN+rVV10 gave after the learned potential's quench.", "known_error": "It was about 4% under the measured density in 32 chalcogenide glasses and films.", "g_per_cm3": 4.54}, "thermal_conductivity": {"method": "Calculated by the harmonic theory of Allen and Feldman, in r²SCAN+rVV10 without spin, by our plane-wave PAW DFT code. That relaxed the cell's atoms again at its volume, to 0.003 eV/Å, and found its force constants by perturbation theory, at 300 eV and Γ. They were interpolated to 4×4×4 wavevectors. The long-ranged forces of the Born charges are left out in this cell, where the filled and empty levels at that k-point, which may be a defect's, lie within 0.5 eV, and the levels there are smeared by 0.05 eV. A mode's diffusivity sums its couplings to the others by the heat flux, and we gave that sum's delta function a Gaussian's standard deviation of 0.34 meV, which is four spacings of the lower half of the modes. The modes have Bose–Einstein statistics, and the structure is frozen at every temperature. Anharmonicity, the long free paths of sound waves, any electrons' heat and a film's interfaces are left out.", "known_error": "It usually reads low, and it failed its check on changes. For about 35 chalcogenide glasses and films at room temperature, it gave a median of about 0.75 of the measured value, and 0.6 to 1.15 for eight in ten. Most bulk selenides read about 0.7, as did Ge₂Sb₂Te₅, the best-measured film, while one laboratory's films and two Te-rich glasses mostly read high. It followed the changes among bulk Ge–Ga–Se glasses, but among like tellurides it did worse than assuming none. Other temperatures are unchecked, and many such glasses soften or crystallise below 600 K.", "at_300_k_w_per_m_k": 0.136, "along_x_y_and_z_at_300_k_w_per_m_k": [0.145, 0.133, 0.128], "by_temperature_w_per_m_k": {"100 K": 0.126, "150 K": 0.132, "200 K": 0.134, "250 K": 0.135, "300 K": 0.136, "400 K": 0.136, "500 K": 0.136, "600 K": 0.137}}, "run_times": ["r²SCAN+rVV10 relaxation, perturbation theory and Allen–Feldman sums in our DFT code (100 atoms): 1,035 s on 16 vCPUs (AMD EPYC)."]}